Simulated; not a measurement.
{"material": "amorphous SiO₂/largely crystalline HfO₂ with an oxide layer of Th", "family": "dipole layers between amorphous silica and largely crystalline hafnia", "design": {"dopant": "Th", "codopant": null, "share": 50}, "added_cations_1e14_per_cm2": {"Th": 7.26}, "method": "Learned potentials made this structure. NEP89 quenched the two films, and PET-MAD relaxed them, and then, with every mass set to 25 u, melted the middle of the stack at 5000 K, held it at 3200 K for 4.5 ps, cooled it to 1400 K in 9 ps and then to 100 K, and relaxed it. r²SCAN at 500 eV (PAW, Γ point, dipole correction) then relaxed it for up to 12 steps, towards 0.12 eV/Å. Atoms tagged 0 stayed where the potentials put them, and those tagged 2 moved as one body. The undoped stacks' and crystalline oxides' values were calculated beforehand in the DFT code, with the same PAW files. A threshold shift is the vacuum step of a blank, which is the same stack with a layer of HfO₂, less this stack's.", "check_against_measurements": "This method missed its check: for six elements, differences between mean shifts were 0.32 V off, where 0.25 was allowed and predicting no change gives 0.44. That supports a large change's direction, and not its size. The other quantities are unchecked. No measured shift was compared for Th.", "limits": "There is no silicon channel, gate metal or fixed charge, and the layer was put at the interface by hand. The potentials have no explicit long-range electrostatics. PET-MAD's energies favour large dipoles more than r²SCAN's do, so it probably exaggerates differences between layers. The slab's free faces can set its gap. The melt's height is fixed by an assumed volume for each oxide, which the added thickness mostly repeats.", "note": "This is one small glass. Its step scatters from glass to glass by 0.6 to 1.2 V, depending on the layer, so only the mean of many is a prediction. A state's shares are as the DFT code divides it among the atoms, and another division would give other shares.", "zero_of_the_shifts": "The blank only adds HfO₂ to HfO₂, which should shift nothing, yet its vacuum step lies 0.26 ± 0.05 V from that of the stack with no layer, for an unknown cause. So the zero of these shifts is unsure by about that much, and those from the blank were mostly more negative than the measured ones.", "threshold_shift_of_all_cells_V": {"mean": -0.469, "standard_error": 0.066, "cells": 127, "mean_from_the_stack_with_no_layer": -0.197}, "r2SCAN": {"vacuum_step_hafnia_less_silica_eV": -0.261, "slab_gap_eV": 3.693, "highest_filled_state_shares": {"O": 0.92, "Si": 0.0, "Hf": 0.08, "Th": 0.0}, "lowest_empty_state_shares": {"O": 0.38, "Si": 0.0, "Hf": 0.45, "Th": 0.17}, "threshold_shift_V": -0.655, "largest_force_left_eV_per_angstrom": 0.113, "dopants": {"Th": {"effective_coordination_number": 5.86, "oxygen_bond_angstrom": 2.361, "share_of_its_oxygens_on_Si": 0.44, "share_of_its_oxygens_on_Hf": 0.61}}, "Si_O_Si_bridges": 41, "oxygens_on_one_Si": 15, "O_O_bonds": 0}, "structure_from_the_learned_potentials": {"cell_angstrom": [10.5, 10.5, 30.0], "elements": "O O O O O O O O O O Si O O Si O Si O Si Si Si O O Si O Si Si O O O O O O O O O Si Si Si Si O O O O Si Si Si Si O O O O O O Si O Si Si Si O Si Si O O O Si O O O O O O O O O Hf O O Hf O O O O Hf Hf O Hf Hf O O O O O O O Hf Hf Hf O O O Hf O O O O Hf O O O O O Hf Hf O O O O Hf O O O Hf Hf O O Hf Hf O O O Hf O Hf O O Hf Hf O Hf O Hf O O O Th Th O Th Th O O O O O Th O O O O O Th Th O O O Th O O", "tags": "111111010110011001101100110001111110100000001100101011010100010101000000212212122222111121121111122112211112221212222211212122112222211111212211111111111111111111111111", "positions_angstrom": [[2.032, 3.917, 11.057], [5.48, 7.606, 10.919], [9.396, 9.908, 10.683], [1.333, 0.613, 10.084], [10.188, 7.786, 12.104], [6.097, 1.616, 12.597], [4.453, 9.65, 6.82], [8.405, 7.3, 10.227], [8.537, 1.467, 6.371], [6.464, 6.682, 13.306], [2.937, 5.153, 11.503], [7.376, 3.233, 5.058], [0.946, 4.693, 7.06], [2.022, 2.202, 13.635], [5.684, 0.064, 10.579], [6.876, 3.673, 8.981], [5.668, 2.308, 6.583], [6.24, 7.932, 12.326], [1.331, 2.435, 10.574], [7.638, 4.477, 6.099], [7.574, 4.667, 10.065], [7.01, 2.125, 9.57], [7.037, 1.801, 5.843], [3.736, 7.984, 8.879], [0.228, 6.245, 12.216], [0.036, 10.339, 9.538], [4.227, 7.091, 6.472], [0.634, 2.072, 6.651], [2.06, 8.692, 6.953], [9.354, 1.558, 18.337], [3.986, 4.926, 12.72], [3.788, 5.745, 10.224], [5.458, 9.104, 13.181], [9.863, 5.358, 11.163], [1.786, 5.925, 15.451], [10.15, 5.696, 7.084], [6.524, 1.899, 14.132], [1.544, 3.213, 7.389], [5.978, 0.838, 9.23], [6.539, 0.26, 5.466], [0.088, 8.867, 8.785], [5.784, 6.479, 8.448], [7.687, 3.846, 7.597], [4.573, 2.698, 7.709], [10.153, 0.352, 14.654], [4.72, 6.924, 9.647], [0.469, 8.68, 7.203], [9.09, 5.178, 5.958], [9.341, 0.083, 13.297], [5.279, 3.87, 8.624], [0.816, 1.4, 14.308], [10.352, 9.984, 6.428], [2.183, 1.786, 12.028], [8.952, 8.418, 11.276], [9.738, 0.863, 8.558], [0.779, 4.819, 14.777], [5.798, 6.813, 6.841], [8.818, 5.75, 10.0], [4.536, 1.378, 8.665], [9.944, 0.983, 6.958], [3.575, 8.362, 7.29], [1.825, 6.297, 11.972], [6.461, 5.6, 6.012], [7.636, 8.762, 12.11], [6.073, 9.755, 6.683], [4.288, 7.379, 14.831], [9.519, 5.755, 8.577], [6.605, 8.215, 6.531], [3.15, 3.108, 7.048], [6.627, 10.364, 8.098], [1.504, 2.949, 8.977], [10.481, 7.232, 6.686], [4.564, 1.408, 23.125], [9.907, 8.068, 20.034], [1.062, 8.129, 24.514], [1.06, 9.382, 22.931], [3.956, 9.749, 19.022], [6.311, 5.544, 23.414], [4.594, 1.797, 18.983], [1.064, 6.657, 23.126], [6.31, 4.169, 24.884], [8.058, 9.384, 22.931], [9.812, 5.546, 23.414], [4.564, 2.877, 24.516], [2.532, 7.983, 20.658], [1.172, 4.315, 20.823], [6.443, 1.044, 19.383], [2.486, 7.606, 17.29], [8.061, 6.66, 23.124], [8.068, 2.388, 13.963], [6.854, 5.716, 21.224], [1.065, 4.131, 22.934], [5.422, 7.863, 19.908], [7.677, 9.864, 18.939], [9.877, 6.269, 19.0], [10.243, 1.535, 20.069], [4.353, 7.94, 18.067], [2.814, 1.729, 24.942], [2.811, 4.17, 24.892], [9.837, 3.094, 21.13], [8.09, 4.222, 20.763], [9.807, 1.731, 24.941], [2.814, 6.981, 24.942], [7.827, 6.92, 18.834], [4.114, 6.001, 18.377], [2.561, 5.502, 17.407], [1.13, 5.204, 18.845], [6.311, 9.421, 24.889], [8.062, 1.412, 23.116], [4.562, 6.659, 23.123], [4.214, 9.585, 16.281], [9.809, 0.295, 23.415], [2.786, 0.955, 19.192], [6.31, 6.978, 24.941], [9.812, 6.98, 24.94], [4.568, 9.384, 22.929], [4.559, 4.132, 22.933], [2.811, 0.295, 23.414], [9.886, 0.054, 21.321], [5.85, 7.534, 16.813], [1.061, 1.407, 23.131], [4.178, 9.058, 20.94], [4.563, 8.129, 24.514], [6.08, 10.278, 21.08], [2.812, 9.422, 24.883], [8.062, 2.879, 24.51], [5.8, 9.001, 15.256], [7.794, 8.785, 15.95], [8.062, 4.136, 22.928], [6.316, 1.728, 24.939], [8.061, 8.129, 24.515], [9.81, 4.172, 24.886], [6.314, 0.292, 23.413], [2.68, 5.274, 21.369], [0.893, 10.332, 19.172], [0.951, 9.116, 20.842], [7.773, 6.91, 16.838], [6.704, 1.867, 17.451], [1.062, 2.88, 24.518], [2.72, 0.074, 21.234], [2.813, 5.542, 23.419], [9.807, 9.422, 24.886], [9.886, 5.568, 21.069], [8.798, 4.509, 18.743], [4.085, 0.274, 12.216], [4.413, 1.91, 16.479], [7.36, 5.173, 16.016], [8.476, 1.472, 11.888], [2.306, 8.374, 15.106], [3.716, 4.161, 16.36], [3.463, 1.671, 14.168], [6.09, 0.573, 14.998], [9.228, 0.935, 15.87], [10.409, 5.682, 13.696], [8.486, 3.116, 16.709], [2.746, 9.469, 13.266], [7.282, 2.468, 20.332], [1.698, 3.752, 13.95], [10.252, 2.406, 11.114], [5.804, 3.116, 14.911], [7.49, 8.148, 20.695], [5.102, 5.314, 14.587], [0.295, 9.543, 15.415], [9.794, 7.284, 17.239], [1.591, 2.456, 19.975], [9.42, 9.81, 17.485], [2.5, 1.321, 17.302], [10.355, 4.124, 15.894]]}, "structure_after_r2SCAN": {"cell_angstrom": [10.5, 10.5, 30.0], "elements": "O O O O O O O O O O Si O O Si O Si O Si Si Si O O Si O Si Si O O O O O O O O O Si Si Si Si O O O O Si Si Si Si O O O O O O Si O Si Si Si O Si Si O O O Si O O O O O O O O O Hf O O Hf O O O O Hf Hf O Hf Hf O O O O O O O Hf Hf Hf O O O Hf O O O O Hf O O O O O Hf Hf O O O O Hf O O O Hf Hf O O Hf Hf O O O Hf O Hf O O Hf Hf O Hf O Hf O O O Th Th O Th Th O O O O O Th O O O O O Th Th O O O Th O O", "tags": "111111010110011001101100110001111110100000001100101011010100010101000000212212122222111121121111122112211112221212222211212122112222211111212211111111111111111111111111", "positions_angstrom": [[1.906, 4.02, 11.026], [5.492, 7.554, 10.903], [9.313, 9.945, 10.638], [1.291, 0.622, 10.109], [10.141, 7.886, 12.034], [5.789, 1.945, 12.442], [4.453, 9.65, 6.82], [8.348, 7.338, 10.184], [8.537, 1.467, 6.371], [6.304, 6.95, 13.479], [2.852, 5.215, 11.509], [7.376, 3.233, 5.058], [0.946, 4.693, 7.06], [1.793, 2.349, 13.612], [5.77, 0.116, 10.614], [6.876, 3.673, 8.981], [5.668, 2.308, 6.583], [6.139, 8.04, 12.309], [1.196, 2.524, 10.575], [7.638, 4.477, 6.099], [7.547, 4.693, 10.051], [7.023, 2.127, 9.52], [7.037, 1.801, 5.843], [3.736, 7.984, 8.879], [0.153, 6.34, 12.188], [0.014, 10.341, 9.547], [4.227, 7.091, 6.472], [0.634, 2.072, 6.651], [2.06, 8.692, 6.953], [8.86, 1.772, 18.321], [3.876, 4.982, 12.733], [3.726, 5.762, 10.218], [5.281, 9.249, 12.991], [9.814, 5.422, 11.155], [1.555, 5.986, 15.433], [10.15, 5.696, 7.084], [6.245, 2.092, 13.989], [1.544, 3.213, 7.389], [5.978, 0.838, 9.23], [6.539, 0.26, 5.466], [0.088, 8.867, 8.785], [5.784, 6.479, 8.448], [7.687, 3.846, 7.597], [4.573, 2.698, 7.709], [9.942, 0.511, 14.666], [4.702, 6.904, 9.642], [0.469, 8.68, 7.203], [9.09, 5.178, 5.958], [9.209, 0.181, 13.274], [5.279, 3.87, 8.624], [0.622, 1.539, 14.33], [10.352, 9.984, 6.428], [1.959, 1.901, 12.027], [8.868, 8.469, 11.232], [9.738, 0.863, 8.558], [0.519, 4.929, 14.747], [5.798, 6.813, 6.841], [8.782, 5.788, 9.981], [4.536, 1.378, 8.665], [9.944, 0.983, 6.958], [3.575, 8.362, 7.29], [1.754, 6.387, 11.978], [6.461, 5.6, 6.012], [7.567, 8.807, 12.09], [6.073, 9.755, 6.683], [3.934, 7.588, 14.585], [9.519, 5.755, 8.577], [6.605, 8.215, 6.531], [3.15, 3.108, 7.048], [6.627, 10.364, 8.098], [1.504, 2.949, 8.977], [10.481, 7.232, 6.686], [4.1, 1.703, 23.005], [9.542, 8.363, 19.827], [0.598, 8.424, 24.395], [0.595, 9.678, 22.812], [3.341, 9.88, 18.883], [5.846, 5.84, 23.294], [4.236, 1.884, 18.888], [0.6, 6.953, 23.007], [5.846, 4.465, 24.765], [7.594, 9.68, 22.812], [9.347, 5.842, 23.295], [4.099, 3.173, 24.396], [2.092, 8.228, 20.725], [0.753, 4.573, 20.72], [6.114, 1.301, 19.314], [2.221, 7.75, 17.125], [7.597, 6.956, 23.005], [7.826, 2.453, 13.831], [6.416, 6.033, 21.087], [0.6, 4.427, 22.815], [5.039, 8.204, 19.771], [7.285, 10.076, 18.877], [9.512, 6.498, 18.884], [9.849, 1.816, 19.986], [4.052, 8.18, 17.912], [2.349, 2.025, 24.822], [2.347, 4.466, 24.773], [9.386, 3.377, 21.005], [7.645, 4.53, 20.636], [9.342, 2.027, 24.822], [2.349, 7.277, 24.823], [7.454, 7.195, 18.694], [3.81, 6.262, 18.37], [2.298, 5.673, 17.399], [0.768, 5.464, 18.754], [5.847, 9.717, 24.77], [7.598, 1.708, 22.996], [4.097, 6.955, 23.003], [4.017, 9.724, 16.24], [9.345, 0.59, 23.296], [2.364, 1.2, 19.049], [5.846, 7.274, 24.822], [9.347, 7.276, 24.821], [4.103, 9.68, 22.81], [4.094, 4.428, 22.814], [2.347, 0.591, 23.295], [9.448, 0.323, 21.203], [5.463, 7.507, 16.553], [0.596, 1.703, 23.012], [3.727, 9.318, 20.816], [4.099, 8.424, 24.394], [5.654, 10.562, 20.98], [2.348, 9.718, 24.764], [7.597, 3.174, 24.391], [5.484, 9.104, 15.088], [7.405, 8.989, 15.927], [7.597, 4.432, 22.809], [5.852, 2.023, 24.819], [7.596, 8.425, 24.396], [9.346, 4.468, 24.766], [5.85, 0.588, 23.294], [2.254, 5.526, 21.252], [0.469, 10.608, 19.049], [0.545, 9.402, 20.746], [7.443, 7.082, 16.713], [6.337, 2.032, 17.348], [0.597, 3.176, 24.399], [2.27, 0.347, 21.108], [2.348, 5.838, 23.299], [9.342, 9.718, 24.767], [9.442, 5.873, 20.944], [8.406, 4.772, 18.611], [3.94, 0.461, 12.2], [4.143, 2.055, 16.389], [7.082, 5.314, 15.918], [8.292, 1.488, 11.815], [1.957, 8.431, 14.937], [3.536, 4.351, 16.368], [3.254, 1.905, 14.134], [5.749, 0.716, 14.742], [8.983, 1.109, 15.841], [10.229, 5.884, 13.675], [8.134, 3.292, 16.63], [2.581, 9.733, 13.284], [6.778, 2.811, 20.263], [1.406, 3.892, 13.855], [10.093, 2.465, 11.01], [5.626, 3.285, 14.879], [7.103, 8.418, 20.583], [4.874, 5.509, 14.681], [0.049, 9.704, 15.448], [9.45, 7.477, 17.105], [1.196, 2.729, 19.86], [9.079, 9.969, 17.474], [2.154, 1.623, 17.174], [10.05, 4.231, 15.81]]}, "run_times": ["melt and quench of 2 cells with the learned potential PET-MAD, 64 runs (168 atoms): 2,776 to 5,001 s each on 4 vCPUs (AMD EPYC, Intel Xeon).", "r²SCAN relaxation, 127 runs (168 atoms): 162 to 802 s each on 16 vCPUs (AMD EPYC, Intel Xeon).", "HSE06 single point, 4 runs (168 atoms): 509 to 933 s each on 16 vCPUs (AMD EPYC, Intel Xeon)."]}